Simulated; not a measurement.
{"formula": "Cs5AuBr4", "space_group": "I4/mmm", "property": "lattice thermal conductivity", "of": {"temperature_K": 600}, "method": {"name": "the phonons' Boltzmann equation with three-phonon, four-phonon and isotope scattering, and wave-like tunnelling between branches, on forces from r²SCAN+rVV10", "program": "The DFT code, phono3py 4.13 and FourPhonon 1.3, with our own scripts for the force constants", "known_error": "In our tests near 300 K, some in PBEsol, crystals that were too anharmonic for this method or had imaginary modes came out at 0.3 to 4 times the measured value."}, "notes": ["The crystal is taken as perfectly ordered, and any mixing of its elements on one kind of site, as in a solid solution, would usually lower the conductivity, and greatly if their masses differ widely.", "An element's sites are numbered in the order in which the structure lists them.", "Wavevectors q are in the reciprocal axes of the conventional cell.", "The values leave out spin–orbit coupling.", "The remaining notes are on the crystal's structure and ground state.", "In our tests on compounds of Rh, Ir, Pd, Pt or Au with oxygen or a halogen, the gap in r²SCAN+rVV10 was typically 30 to 50% narrower than HSE06's, which may itself be too wide."], "caution": "Some of these results are doubtful; see the notes after them.", "values": {"conductivity_W_per_m_K": null}, "structure": {"cell": {"a": 5.096, "c": 36.034}, "sites": [["Cs", "2a", 0, 0, 0], ["Cs", "4e", 0, 0, 0.1999], ["Cs", "4e", 0, 0, 0.4004], ["Au", "2b", 0, 0, 0.5], ["Br", "4e", 0, 0, 0.0998], ["Br", "4e", 0, 0, 0.3002]], "relaxed_in": "r²SCAN+rVV10", "starting_structure": "a calculated one from the Alexandria database"}, "ground_state": {"method": "r²SCAN+rVV10", "program": "dft", "energy_above_hull_meV_per_atom": 56, "magnetic_order": "none"}, "notes_on_the_results": {"notes": ["The conductivity isn't settled, since in displacements as large as thermal motion's at 600 K the cubic forces are 51.8% of the harmonic ones, and we trust force constants of the lattice at rest only up to 30%. The fitted force constants give no imaginary phonon.", "Its phonons' widths are on average 16.1% of their frequencies, counting none as over 100%, where we trust this perturbation theory only up to 8%. Without four-phonon scattering, whose calculated rates are unsure once they are so high, the mean width would be 5.4%. The solution itself came to 0.59 W/(m K), as a mean over directions. That and the figures below may be far off, and count as no values. In our tests, crystals that were too anharmonic mostly came out at 0.4 to 0.9 times their measured conductivities, but CuI at 4 times. The force constants were fitted to the forces in 82 randomly displaced supercells, with Born charges found by perturbation theory with r²SCAN.", "By direction, the solution came to 0.63 W/(m K) in the plane of a and b, and 0.49 along c.", "The heat capacity is 0.88 MJ/(m³ K). In displacements as large as classical thermal motion's, the cubic forces are 52% of the harmonic ones. The strongest bonds set that figure, which says little of a loosely held atom. Over all the modes, most of which carry little heat, the phonons' widths are on average 16.1% of their frequencies, and would be 5.4% without four-phonon scattering. Four-phonon collisions make 36% of the scattering of those that carry the heat.", "Half of the heat is carried by phonons below 27 cm⁻¹, and nine tenths below 48, in a spectrum that reaches 109. Half is carried by free paths of over 3.4 nm, in modes that hold 8.1% of the heat capacity. Half is carried by phonons that are faster than 1.5 km/s, and half by those that live longer than 2.4 ps. These medians follow whichever modes still carry the heat, so more scattering can raise them.", "By frequency, in steps of 10 cm⁻¹ from zero, the shares of the heat are 5, 25, 25, 23, 12 and 5%, with 4% above 60. By branch, counted from the lowest at each wavevector, the first 6 carry 14, 13, 12, 7, 7 and 6%, and the other 24 together 40%.", "These are the 8 modes with the largest shares of the heat on this mesh of 1,014 wavevectors, each with its number of equivalent wavevectors, its frequency, speed and lifetime, and their joint share: branch 3 at q = (1/13, 0, 1/3), ×8, 11 cm⁻¹, 1.7 km/s, 15 ps, 1.2%; branch 1 at q = (1/13, 0, 0), ×4, 5 cm⁻¹, 0.86 km/s, 77 ps, 1.0%; branch 2 at q = (1/13, 1/13, 1/3), ×8, 11 cm⁻¹, 2.2 km/s, 6.6 ps, 0.8%; branch 1 at q = (2/13, 1/13, 1/3), ×16, 12 cm⁻¹, 1.8 km/s, 6.2 ps, 0.7%; branch 1 at q = (1/13, 1/13, 1/3), ×8, 8 cm⁻¹, 0.83 km/s, 44 ps, 0.7%; branch 3 at q = (1/13, 0, 0), ×4, 11 cm⁻¹, 1.9 km/s, 10 ps, 0.7%; branch 2 at q = (2/13, 1/13, 1/3), ×16, 14 cm⁻¹, 1.6 km/s, 6.7 ps, 0.6%; branch 1 at q = (1/13, 0, 1/3), ×8, 9 cm⁻¹, 2.0 km/s, 5.9 ps, 0.6%. The modes nearest Γ also stand for the longer waves that the mesh misses, so their shares, and those of the lowest frequencies, depend on the mesh. The four-phonon rates are sampled at random, so the lifetime and share of a mode that is scattered mostly that way can be far off.", "It would be 58% higher without four-phonon scattering, the same with one isotope of each element, and 1% lower by relaxation times, which treat every collision as resisting the flow. Tunnelling between modes gives 26% of it, or 0.15 W/(m K), which is left out of the shares of the heat above. Our own correction for the longest sound waves, which phono3py's mesh samples poorly, gives 2% of the conductivity. In grains of 100 nm, whose walls scatter every phonon, it is 0.56 W/(m K), or 95% as much. That includes 0.15 W/(m K) of tunnelling, which was calculated again with the walls' scattering added to the modes' widths. Of the heat in those grains, tunnelling aside, half is carried below 28 cm⁻¹ and nine tenths below 49, and the lowest three branches carry 37%. With tunnelling, the conductivity within such a grain is 0.61 W/(m K) along a, 0.61 along b and 0.47 along c. Tunnelling isn't calculated again for the mean values without four-phonon scattering and with one isotope of each element, but is held at 0.15 W/(m K).", "By the fitted force constants, the lowest optical mode at Γ is 11 cm⁻¹, moving the atoms mostly perpendicular to c, with 48% of its kinetic energy on Cs (26% on Cs2 and 22% on Cs1), 36% on Au and 16% on Br (16% on Br2); and the lowest mode of the waves that double the cell, at the zone-boundary point q = (0, 0, 1), is 6 cm⁻¹, moving the atoms mostly perpendicular to c, with 49% of its kinetic energy on Cs (23% on Cs1 and 22% on Cs3), 35% on Au and 16% on Br (13% on Br1). Under 40 cm⁻¹ the fit can be off by tens of cm⁻¹, and can hide a weak instability. A mode can be low because its atoms are heavy, so these shares needn't show which atom is held most loosely.", "At 600 K its phonons are strongly damped. Heat then also shifts their frequencies, which is left out, and can change the value by a third or more.", "In its harmonic spectrum, by frozen waves, a mode at Γ or on the zone's boundary is too soft, beside the calculation's noise, to be sure of its frequency or that it's real."]}, "run_times": {"this_property": ["Drawing of randomly displaced supercells: 1 s on 4 vCPUs (AMD EPYC).", "r²SCAN+rVV10 single point, 26 runs: from 22 s (30 atoms, 4 k-points) to 55 s (40 atoms, 2 k-points) on 4 vCPUs (Intel Xeon), summing to 14 min.", "r²SCAN+rVV10 single point, 60 runs: from 5 s (50 atoms, 2 k-points) to 57 s (50 atoms, 4 k-points) on 16 vCPUs, summing to 16 min.", "r²SCAN DFPT permittivity and Born charges with their ground state (10 atoms, 49 k-points, further k-points of its own for the field's response): 21 s on 16 vCPUs (Intel Xeon).", "phono3py and FourPhonon, phonon Boltzmann transport with three-phonon scattering and randomly sampled four-phonon processes, after a fit of force constants to given forces (10 atoms, 1,014 three-phonon q-points): 4.2 min on 16 vCPUs (AMD EPYC).", "Together these used 6.5 vCPU-hours."]}}